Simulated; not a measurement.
{"formula": "Zr2SeS3", "space_group": "C2/m", "property": "point defect", "of": {"defect": "F on Se's site"}, "method": {"name": "HSE06 supercell at one k-point, with the atoms held where r²SCAN+rVV10 left them after a search in PBEsol, and corrected for its size", "program": "VASP 6.6.1, with our DFT code for the band gap and the permittivities, and pydefect 0.10.1 for the correction"}, "notes": ["Charges from +1 to −1 were calculated, in a supercell of 48 atoms whose images lie 9.8 Å apart. There, at one mean-value k-point, away from Γ, VASP relaxed ten defect structures with PBEsol, and then, with r²SCAN+rVV10, the best at each charge that the defect held. A relaxation stops, often at its first step in the second functional, once it is predicted to gain under 4 meV more in the first or 8 meV in the second, and that gain is counted. One that runs out of steps may have up to 50 meV left. The size correction (after Kumagai and Oba) uses a static permittivity of 5 to 46 by axis.", "Only the nearest neighbours are listed, so longer bonds may be left out.", "A shallow level's depth isn't the hybrid's own, since the model takes its mass and permittivity from the study in r²SCAN."], "caution": "Some of these results are doubtful; see the notes after them.", "values": {"host_band_gap_eV": 1.34, "stable_charges": [1, 0], "transition_levels": [{"charges": "+1/0", "above_valence_band_eV": 1.33, "below_conduction_band_eV": 0.01, "kind": "shallow donor"}]}, "structure": {"cell": {"a": 16.075, "b": 3.707, "c": 12.832, "beta": 130.54}, "sites": [["Zr", "4i", 0.2457, 0, 0.1206], ["Zr", "4i", 0.2528, 0, 0.626], ["Se", "4i", 0.1209, 0, 0.6865], ["S", "4i", 0.1314, 0, 0.1949], ["S", "4i", 0.3677, 0, 0.0549], ["S", "4i", 0.3662, 0, 0.5518]], "relaxed_in": "r²SCAN+rVV10", "starting_structure": "a calculated one from the Alexandria database"}, "ground_state": {"method": "r²SCAN+rVV10", "program": "our DFT code", "energy_above_hull_meV_per_atom": 10, "magnetic_order": "none"}, "notes_on_the_results": {"notes": ["VASP then ran HSE06 on two of the defect's structures and on the perfect cell, with the atoms held. Those are the states that were stable in r²SCAN or might become so, and the hybrid hasn't tested any other charge. The valence-band top is the perfect cell's highest level, moved by r²SCAN's step from its k-point to the true top, and the gap of 1.3 eV is HSE06's by our DFT code.", "As the Fermi level rises through the gap, the defect's charge goes from +1 to 0. (+1/0) is shallow: no deeper state of its electron was found, and a hydrogen-like model with a calculated band mass of 0.51 free-electron masses binds it by roughly 0.014 eV. No negative state was found to be stable in the gap.", "Counting from the valence-band top, the study from r²SCAN+rVV10's energies, in the same gap, has (+1/0) shallow, about 0.014 eV from the conduction-band bottom by a hydrogen-like model.", "At a charge of +1, it has 3 Zr at 2.32 to 2.38 Å, where Se had 3 Zr at 2.69 Å, and lies 0.9 Å off the site.", "In HSE06 some of the charge is in a band at a charge of 0, so that state is left out.", "At a charge of −1 the extra electrons spread widely from each of the search's usual starting structures that settled in PBEsol, whose conduction band lies too low. So four distorted starting structures were relaxed again at a k-point where that band lies 0.28 eV higher. None gave a settled structure with those electrons localised in the gap. A DX centre isn't ruled out.", "These further numbers aren't settled. A state at a charge of 0 isn't counted, since some of the charge is in a band. If it is counted, then by HSE06's own states, at +1 and 0, (+1/0) lies 0.11 eV inside the conduction band. The energy of so spread an electron depends on the cell. At its one k-point, the perfect crystal's lowest empty level lies 0.26 eV above the conduction-band bottom, and the electron gains up to 0.11 eV by exchange with itself.", "The remaining notes are on the crystal's structure and ground state.", "At its size, the gap in r²SCAN+rVV10 is typically 20 to 40% too narrow, by our tests, and can be under half the real one."], "on_the_method": {"known_error": "Twenty donors' levels were 0.13 eV from measured ones on average, but the eight deeper than 0.1 eV were 0.3 off and the worst 1.2."}}, "run_times": {"this_property": ["Our DFT code, r²SCAN single point, 2 runs (12 atoms): 14 s (36 k-points) and 24 s (135 k-points) on 4 vCPUs (AMD EPYC).", "Our DFT code, r²SCAN single point with band energies, 2 runs (12 atoms, 80 k-points): 9 s (bands at 69 k-points) and 15 s (bands at 157 k-points) on 16 vCPUs (AMD EPYC).", "Our DFT code, HSE06 single point with band energies (12 atoms, 60 k-points, bands at 4 k-points): 2.8 min on 16 vCPUs (AMD EPYC).", "Our DFT code, r²SCAN single point with band energies (12 atoms, 81 k-points, bands at 4 k-points): 12 s on 4 vCPUs (AMD EPYC).", "Our DFT code, r²SCAN DFPT Γ-point phonons, permittivity and Born charges with their ground state (12 atoms, 80 k-points, 320-point k-mesh for the density and further k-points of its own for the field's response): 2.5 min on 16 vCPUs (AMD EPYC).", "pydefect, finite-size charge corrections, 10 runs: 2 to 3 s each on 4 vCPUs (AMD EPYC), summing to 28 s.", "Its runs, timed or not, include those on the perfect crystal, and the semilocal search for the defect's structures."]}}